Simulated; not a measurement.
{"formula": "Sr2NdSbO6", "space_group": "P2_1/c", "property": "effective masses", "method": {"name": "r²SCAN without spin–orbit coupling or phonons, as the bare bands' conductivity masses, averaged over each edge's carriers at 300 K", "program": "Our DFT code and BoltzTraP2 26.3.1"}, "notes": ["A carrier's mass is the harmonic mean over directions.", "The distance to the next band is the least at one k-point, among the states within 0.1 eV of the edge.", "Real 4f levels, which are left out, can lie within the gap, and then take the place of a band edge.", "Coordinates of k are in the reciprocal axes of the conventional cell.", "The remaining notes are on the crystal's structure and ground state.", "Nd is calculated as trivalent, with its 4f electrons held in the core, so their moment and levels are left out. Its PAW file is pslibrary's, regenerated with an added f projector that was set by agreement with VASP.", "The gap in r²SCAN is usually too narrow, but the 4f levels that are left out, above all Pr's and Tb's, can really lie inside a wide gap, and make the real one narrower still.", "The ground state's values with spin–orbit coupling are our DFT code's without it, plus the changes that VASP finds in r²SCAN, since our DFT code can't add it with our PAW files that hold 4f electrons in the core."], "caution": "Some of these results are doubtful; see the notes after them.", "structure": {"cell": {"a": 5.883, "b": 6, "c": 10.21, "beta": 124.8}, "sites": [["Sr", "4e", 0.2612, 0.0418, 0.75], ["Nd", "2a", 0, 0, 0], ["Sb", "2d", 0.5, 0, 0.5], ["O", "4e", 0.1817, 0.0314, 0.2716], ["O", "4e", 0.2735, 0.6894, 0.045], ["O", "4e", 0.3669, 0.2281, 0.0513]], "relaxed_in": "r²SCAN", "starting_structure": "a calculated one from the Open Quantum Materials Database"}, "values": {"electron_mass_mₑ": 0.58, "electron_masses_by_direction_mₑ": {"at 4° from the normal to the ab plane": 0.53, "along b": 0.58, "at 4° from a": 0.65}, "electron_density_of_states_mass_mₑ": 0.62, "effective_density_of_conduction_states_at_300_K_per_cm3": 1.2e+19, "conduction_bottom_at": "Γ", "distance_to_the_next_conduction_band_eV": 0.06, "hole_mass_mₑ": 4.9, "hole_masses_by_direction_mₑ": {"along b": 4.3, "at 26° from the normal to the bc plane": 5.0, "at 7° from [10−1]": 5.7}, "hole_density_of_states_mass_mₑ": 9.3, "effective_density_of_valence_states_at_300_K_per_cm3": 7.1e+20, "valence_top_at": "zone-boundary point k = (0, 0.5, 0.5)", "distance_to_the_next_valence_band_eV": 0.0}, "ground_state": {"method": "r²SCAN", "program": "our DFT code", "energy_above_hull_meV_per_atom": 0, "magnetic_order_without_4f_moments": "none"}, "notes_on_the_results": {"notes": ["Two bands meet at the valence top.", "The remaining notes are on the crystal's structure and ground state.", "Learned potentials relaxed some other structures of this formula and put them higher, and DFT didn't calculate them, so one may still be lower."], "on_the_method": {"known_error": "We have no test on bands as narrow as its holes', whose masses depend strongly on the functional, and whose real carriers often hop as small polarons."}}, "run_times": {"this_property": ["Our DFT code, r²SCAN single point with band energies, 5 runs (20 atoms, 36 k-points): from 8 s (bands at 63 k-points) to 21 s (bands at 320 k-points) on 16 vCPUs (AMD EPYC), summing to 83 s.", "Our DFT code, r²SCAN single point with band energies (20 atoms, 36 k-points, bands at 1 k-point): 10 s on 4 vCPUs (AMD EPYC).", "BoltzTraP2, band interpolation and Boltzmann transport (20 atoms, 8 bands, 565 irreducible k-points): 8 s on 4 vCPUs (AMD EPYC).", "Together these used 23 vCPU-minutes."]}}